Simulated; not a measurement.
{"step": "SiBr2CH3* → SiBrCH3* + Br*", "face": "TiSi(210)", "about": "Part of a network of reactions for the thermal atomic layer deposition of TiSi on itself. The slab was cut from the crystal at rev-vdW-DF2's lattice (a = 6.520, b = 3.632, c = 4.994 Å), and is 8.2 Å thick, with its lowest 56% of atoms held and Si outermost. In rev-vdW-DF2 it had the lowest surface energy of 38 endings of 9 low-index faces that aren't polar, each in its smallest cell, at chemical potentials midway between those of the film's equilibria with its two neighbouring solids. In rev-vdW-DF2's tests of this slab with Cl, CO and an adatom, a finer k-mesh than the energies' moved an energy of adsorption by up to 0.005 eV (0.3%), a wider cell (where the site was the same) by 0.006 eV (0.4%), and more held layers by 0.03 eV (1.6%), where the percentages are of those energies' mean size.", "method": "Plane-wave PAW DFT in our DFT code. rev-vdW-DF2 made the structures and vibrations, from starts that learned potentials proposed, and r²SCAN+rVV10, optB88-vdW and RPBE are single points on those structures. optB88-vdW is close kin to rev-vdW-DF2, so their agreement shows little, and RPBE has no dispersion, so it binds large fragments too weakly. A star marks what is adsorbed. Each fragment is alone in its cell on a clean face, where a film that grows is crowded and rough. Energies are electronic, with no zero-point energy unless they say so. The slab is Ti32Si32, with its lowest 36 atoms held, in a cell of 0.97 nm² by 25 Å, with a dipole correction. Its k-mesh is 2×2 shifted for structures and 3×3 shifted for energies, which are extrapolated from a Gaussian smearing of 0.2 eV. Each energy had a search for lower electronic states. rev-vdW-DF2's also tested for a magnet, and the other methods have spin only where it found one. Wavenumbers are with the slab held still, so by the reduced mass the stretch of a bond to one of its atoms is too low, by up to about half where that atom is much the lighter. Reactants and products are each at their lowest found, and apart, from runs that aren't among those timed here. Atoms count as bonded within 1.22 times the sum of their covalent radii plus 0.1 Å, and hollows of different stacking aren't told apart.", "search": "The learned potential PET-MAD began 18 scans and 40 guesses with the bonds half made, and refined the lowest, which it also tried at 24 other places. Another learned potential climbed from 32 copies of the lowest tops. DFT tried 2 of the lowest paths, and a lower one may exist. Moves between sites and conformers are taken to be faster than the step. One calculator jumped between all these structures, which is the likely cause of any warning on its trajectory's energy.", "known_errors": ["Against 15 barriers of small molecules on Ru, Rh, Ir and NiAl, derived from measurements (three are those of functionals that match molecular beams, one of them RPBE), the mean absolute error was 0.41 eV (46% of the mean size) in rev-vdW-DF2, 0.50 (55%) in r²SCAN+rVV10, 0.35 (39%) in optB88-vdW and 0.16 (18%) in RPBE. On average rev-vdW-DF2 put the 7 from the gas 0.56 eV (77%) too low, the 5 splittings on the surface 0.29 eV (31%) too low and the 3 recombinations 0.28 eV (22%) too high. In rev-vdW-DF2, 29 differences between them of over 0.2 eV (0.87 on average) were 58% off, and 86% had the right sign. So rev-vdW-DF2 missed our pass mark (0.2 eV and 25%, with differences under 50% off and 85% right in sign). RPBE met it. Trends between faces are barely tested. No measured case had a halogen, a precursor or a large ligand, or was on Mo or a silicide.", "A random 162 steps were searched again on PET-MAD alone, about three times as hard and from another seed. In rev-vdW-DF2 its top was over 0.1 eV lower (about 14% of a typical barrier) in 24, and that much higher in 11. Only 10 of the lower ones were converged saddles that lead to the products, and those were at most 0.5 eV lower.", "As a test of the program alone, VASP made r²SCAN+rVV10 single points on the same structures for 1099 steps of smaller fragments without spin. Its barriers differed from our DFT code's by a mean 0.004 eV (0.6% of their mean size), and by at most 0.03."], "outcome": "The top is a saddle that was converged on DFT's forces, with a negative curvature along its mode. DFT relaxations from its two sides gave the structures before and after it. Those could stop at 0.05 eV/Å, so either may be a shelf and no true minimum.", "top_above_the_reactants_eV": {"rev-vdW-DF2": 0.08, "r²SCAN+rVV10": 0.11, "optB88-vdW": 0.07, "RPBE": 0.08, "range": "0.04 eV, of values near zero (0.04 eV without RPBE)"}, "reaction_energy_eV": {"rev-vdW-DF2": 0.01, "r²SCAN+rVV10": 0.0, "optB88-vdW": -0.01, "RPBE": -0.11, "range": "0.12 eV, of values near zero (0.02 eV without RPBE)", "signs": "too near zero to tell"}, "rates": {"about": "By transition-state theory, at kT/h over the highest in free energy of the top and the two sides, with no tunnelling, diffusion or count of equivalent paths. Where two fragments meet, a constant is per site, and is to be multiplied by both coverages. The adsorbate's atoms vibrate harmonically on a rigid slab, with imaginary modes and those under 50 cm⁻¹ raised to that, which understates the entropy of what is loosely bound.", "°C": [200, 300, 400], "forward": {"rev-vdW-DF2_zero_point_change_to_the_top_eV": -0.01, "rev-vdW-DF2_prefactor_over_the_top_at_300_°C_per_s": "6.0e+12", "log10_rate_constant_per_s": {"rev-vdW-DF2": [12.0, 12.2, 12.3], "r²SCAN+rVV10": [11.7, 11.9, 12.1], "optB88-vdW": [12.2, 12.3, 12.4], "RPBE": [12.0, 12.2, 12.3], "range": [0.5, 0.4, 0.3], "range_without_RPBE": [0.5, 0.4, 0.3]}}, "backward": {"rev-vdW-DF2_zero_point_change_to_the_top_eV": -0.01, "rev-vdW-DF2_prefactor_over_the_top_at_300_°C_per_s": "3.5e+12", "log10_rate_constant_per_s": {"rev-vdW-DF2": [11.9, 12.1, 12.1], "r²SCAN+rVV10": [11.5, 11.7, 11.8], "optB88-vdW": [11.8, 12.0, 12.1], "RPBE": [10.6, 10.9, 11.2], "range": [1.3, 1.2, 0.9], "range_without_RPBE": [0.4, 0.4, 0.3]}}}, "in_rev-vdW-DF2": {"apart": {"SiBr2CH3*": "Si to 1 Ti; Br to 1 Ti (×2)", "Br*": "Br to 1 Ti", "SiBrCH3*": "Si to 1 Si and 2 Ti; Br to 1 Ti"}, "along_the_path": {"before": {"eV_against_the_top_on_the_structures_mesh": -0.08, "parting_Si5–Br6_Å": 2.49, "bonded": "Si to 1 Ti; Br to 1 Ti (×2)"}, "top": {"eV_against_the_top_on_the_structures_mesh": 0.0, "parting_Si5–Br6_Å": 2.99, "bonded": "Si to 1 Si and 2 Ti; Br to 1 Ti (×2)"}, "after": {"eV_against_the_top_on_the_structures_mesh": -0.17, "parting_Si5–Br6_Å": 4.18, "bonded": "Si to 1 Si and 2 Ti; Br to 1 Ti (×2)"}}, "at_the_top": {"bonds_to_the_slab_Å": {"Si5–Ti(s)": [2.44, 3.16], "Si5–Si(s)": [2.89], "Br6–Ti(s)": [2.55], "Br7–Ti(s)": [2.65]}, "own_bonds_Å": {"C1–H2": 1.1, "C1–H3": 1.1, "C1–H4": 1.1, "C1–Si5": 1.89, "Si5–Br7": 2.44}, "bader_charge_e": -0.77, "bader_charges_e": {"C1": -0.71, "H2": 0.04, "H3": 0.02, "H4": 0.04, "Si5": 1.02, "Br6": -0.57, "Br7": -0.6}, "work_function_eV": {"clean": 4.59, "with_it": 4.64}, "d_band_centre_of_the_bonded_atoms_when_clean_eV": 1.03, "largest_move_of_a_slab_atom_Å": 0.26, "wavenumbers_cm-1": "94i 38 50 53 75 120 122 136 160 166 207 280 666 713 759 1208 1384 1390 2941 3023 3039", "structure_Å": "C1 0.00 0.00 3.15; H2 -0.38 -0.58 4.00; H3 1.08 -0.18 3.04; H4 -0.17 1.07 3.34; Si5 -0.86 -0.50 1.54; Br6 -1.14 -3.37 2.34; Br7 -3.15 -0.11 2.33; Ti(s) -0.39 -0.68 -0.84; Ti(s) -3.24 0.57 -0.23; Si(s) -1.06 1.93 0.00; Ti(s) -1.00 -3.81 -0.16"}}, "run_times": ["a search for a fragment's poses with the learned potential PET-MAD (71 atoms): 259 s on 16 vCPUs (Intel Xeon).", "a search for a step's saddles with the learned potential PET-MAD (71 atoms): 414 s on 16 vCPUs (AMD EPYC).", "rev-vdW-DF2 search for a saddle and its ends in our DFT code, with the learned potential PET-MAD choosing the steps (71 atoms): 313 s on 16 vCPUs (AMD EPYC).", "rev-vdW-DF2 relaxation of a slab in our DFT code (64 atoms): 52 s on 16 vCPUs (Intel Xeon).", "rev-vdW-DF2 single point on a slab in our DFT code, with a search for lower electronic states, 3 runs (64 to 71 atoms): 60 to 227 s each on 16 vCPUs (AMD EPYC, Intel Xeon).", "r²SCAN+rVV10 single point on a slab in our DFT code, with a search for lower electronic states, 2 runs (64 to 71 atoms): 93 to 346 s each on 16 vCPUs (AMD EPYC, Intel Xeon).", "optB88-vdW single point on a slab in our DFT code, with a search for lower electronic states, 2 runs (64 to 71 atoms): 39 to 72 s each on 16 vCPUs (AMD EPYC, Intel Xeon).", "RPBE single point on a slab in our DFT code, with a search for lower electronic states, 2 runs (64 to 71 atoms): 32 to 39 s each on 16 vCPUs (Intel Xeon).", "searches for saddles and their ends with a learned potential, and not DFT (71 atoms): 30 s on one shared H100.", "rev-vdW-DF2 force constants of an adsorbate by finite differences in our DFT code, 2 runs (71 atoms): 171 to 474 s each on 16 vCPUs (AMD EPYC, Intel Xeon)."]}